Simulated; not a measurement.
{"formula": "KH2Cl3", "space_group": "C2/c", "property": "band gap", "method": {"name": "HSE06, without phonons or spin–orbit coupling, but for the values that name the coupling", "program": "dft"}, "values": {"band_gap_eV": 6.8, "gap_type": "direct", "valence_top_at": "Γ", "conduction_bottom_at": "Γ", "least_direct_gap_eV": 6.8, "band_gap_with_spin_orbit_eV": 6.8}, "structure": {"cell": {"a": 10.781, "b": 7.786, "c": 6.987, "beta": 113.14}, "sites": [["K", "4e", 0, 0.2338, 0.25], ["H", "8f", 0.1202, 0.3234, 0.7225], ["Cl", "4e", 0, 0.8337, 0.25], ["Cl", "8f", 0.1957, 0.4404, 0.6678]], "relaxed_in": "r²SCAN", "starting_structure": "a calculated one from the Alexandria database"}, "ground_state": {"method": "r²SCAN", "program": "dft", "energy_above_hull_meV_per_atom": 11, "band_gap_eV": 6.21, "magnetic_order": "none"}, "notes_on_the_results": {"notes": ["Spin–orbit coupling doesn't change the gap in r²SCAN on this structure, and so is taken not to change HSE06's."], "on_the_method": {"known_error": "In our tests on 19 halides to which it gave over 6 eV, HSE06 was 2 eV narrower than the measured gap on average."}}, "run_times": {"this_property": ["HSE06 single point with band energies (12 atoms, 3×3×3 k-mesh, bands at 6 k-points): 8 s on 16 vCPUs (AMD EPYC).", "r²SCAN+SOC single point with band energies (12 atoms, 36 k-points, with a search for the band edges over many further k-points): 10 s on 16 vCPUs (AMD EPYC).", "Together these used 4.8 vCPU-minutes.", "Of these, the runs added for a study of the band edges with spin–orbit coupling (methods run: r²SCAN+SOC) used 2.7 vCPU-minutes.", "A calculation may also rest on runs that weren't added for it."]}}